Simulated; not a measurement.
{"series": "Ru in place of Si at the grain boundaries of NiSi (MnP type)", "what_changes": "the boundary", "about": "These values are gathered from the members' own records, and the series may have further members that aren't given here. A pair of members is compared in the methods that have both. The methods disagree on it if two put it in opposite orders, each by more than any stated margin, and it's otherwise too close to tell if one is within that margin. Signs are counted likewise. A percentage is null where the mean size is within the margin. Agreement between methods doesn't show that they're right.", "quantities": [{"quantity": "segregation energy, in eV: the guest's lowest form at the boundary less its lowest in the bulk, so negative where it's bound", "methods_and_checks": ["r²SCAN relaxations, from a learned potential's search, with the other methods as single points on those structures, scaled to their own lattices. They're at 0 K, with one guest in a small periodic cell. A guest is kept to its named sort of site, in the bulk too, though it may prefer another. In our tests on 6 cases in conducting compounds, twice the area moved the lowest segregation energy by 0.03 eV on average (3% of the mean size, and at most 0.05 eV), and the change in the work of separation by 0.02 eV on average (2% of the mean size, and at most 0.03 eV). Harder searches on other potentials found a form over 0.05 eV lower, in the bulk or at the boundary, in 1 of 20 random cases, and on the faces in 1 of 20. The wider cells were of NiAl, RuAl and TiN, the searches were in those, ZrN and TaN, and neither had a silicide or an antisite. Too few measurements could be compared to pass or fail our segregation energies in conducting compounds. Against the only one, a loosely measured free energy in NiAl, r²SCAN bound the guest too strongly, by 438% of the measured size."], "members": [{"member": "(011) twin boundary", "r²SCAN": -0.2, "PBEsol": -0.15, "RPBE": -0.16}, {"member": "(101) twin boundary", "note": "A form that counts at the boundary moves three or more of the host's atoms by over 0.6 Å in this narrow cell, so its energy may depend on the coverage. ", "r²SCAN": -1.33, "PBEsol": -1.16, "RPBE": -1.18}, {"member": "(110) twin boundary", "r²SCAN": -1.2, "PBEsol": -1.15, "RPBE": -1.14}], "agreement": {"margin": 0.05, "all methods": {"on_each_member's_sign": {"agree": 3, "disagree": 0}, "on_each_pair's_order": {"agree": 2, "disagree": 0, "too_close_to_tell": 1}}, "PBEsol against r²SCAN": {"on_each_member's_sign": {"agree": 3, "disagree": 0}, "on_each_pair's_order": {"agree": 2, "disagree": 0, "too_close_to_tell": 1}, "mean_difference": 0.09, "mean_absolute_difference_as_percent_of_the_mean_size": 9.9, "mean_absolute_difference_in_changes_between_members_as_percent_of_their_mean_size": 10.6}, "RPBE against r²SCAN": {"on_each_member's_sign": {"agree": 3, "disagree": 0}, "on_each_pair's_order": {"agree": 2, "disagree": 0, "too_close_to_tell": 1}, "mean_difference": 0.0833, "mean_absolute_difference_as_percent_of_the_mean_size": 9.2, "mean_absolute_difference_in_changes_between_members_as_percent_of_their_mean_size": 9.7}}}, {"quantity": "change in the ideal work of separation, in eV for each guest, when the boundary is parted into two free faces, with the guest in its lowest form on or just under either face", "methods_and_checks": ["r²SCAN relaxations, from a learned potential's search, with the other methods as single points on those structures, scaled to their own lattices. They're at 0 K, with one guest in a small periodic cell. A guest is kept to its named sort of site, in the bulk too, though it may prefer another. In our tests on 6 cases in conducting compounds, twice the area moved the lowest segregation energy by 0.03 eV on average (3% of the mean size, and at most 0.05 eV), and the change in the work of separation by 0.02 eV on average (2% of the mean size, and at most 0.03 eV). Harder searches on other potentials found a form over 0.05 eV lower, in the bulk or at the boundary, in 1 of 20 random cases, and on the faces in 1 of 20. The wider cells were of NiAl, RuAl and TiN, the searches were in those, ZrN and TaN, and neither had a silicide or an antisite. Too few measurements could be compared to pass or fail our changes to cohesion in conducting compounds. r²SCAN had the right sign for 0 of 2 guests that mechanical tests find to strengthen NiAl's boundaries, or for 2 of 2 with the guest left where the cut finds it. No other compound was checked."], "members": [{"member": "(011) twin boundary", "note": "A form that counts on the faces moves three or more of the host's atoms by over 0.6 Å in this narrow cell, so its energy may depend on the coverage. ", "r²SCAN": -0.37, "PBEsol": -0.37, "RPBE": -0.43}, {"member": "(101) twin boundary", "note": "A form that counts at the boundary moves three or more of the host's atoms by over 0.6 Å in this narrow cell, so its energy may depend on the coverage. A form that counts on the faces moves three or more of the host's atoms by over 0.6 Å in this narrow cell, so its energy may depend on the coverage. So its faces are metastable, and the value of a guest that disturbs them is unsure by up to about 1.3 eV.", "r²SCAN": -0.86, "PBEsol": -0.94, "RPBE": -0.81}, {"member": "(110) twin boundary", "note": "A form on the faces that relaxed about 0.5 eV lower isn't counted, since in it the guest and another defect lie apart. A form that counts on the faces moves three or more of the host's atoms by over 0.6 Å in this narrow cell, so its energy may depend on the coverage. So its faces are metastable, and the value of a guest that disturbs them is unsure by up to about 0.3 eV.", "r²SCAN": -0.81, "PBEsol": -0.89, "RPBE": -0.73}], "agreement": {"margin": 0.05, "all methods": {"on_each_member's_sign": {"agree": 3, "disagree": 0}, "on_each_pair's_order": {"agree": 2, "disagree": 0, "too_close_to_tell": 1}}, "PBEsol against r²SCAN": {"on_each_member's_sign": {"agree": 3, "disagree": 0}, "on_each_pair's_order": {"agree": 2, "disagree": 0, "too_close_to_tell": 1}, "mean_difference": -0.0533, "mean_absolute_difference_as_percent_of_the_mean_size": 7.8, "mean_absolute_difference_in_changes_between_members_as_percent_of_their_mean_size": 16.3}, "RPBE against r²SCAN": {"on_each_member's_sign": {"agree": 3, "disagree": 0}, "on_each_pair's_order": {"agree": 2, "disagree": 0, "too_close_to_tell": 1}, "mean_difference": 0.0233, "mean_absolute_difference_as_percent_of_the_mean_size": 9.3, "mean_absolute_difference_in_changes_between_members_as_percent_of_their_mean_size": 28.6}}}]}